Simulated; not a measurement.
{"formula": "Ga2AsP", "space_group": "I-42d", "property": "band gap's change with temperature", "method": {"name": "the non-adiabatic theory of Allen, Heine and Cardona, with r²SCAN's electrons and harmonic phonons from displaced atoms in a supercell, and a learned potential's thermal expansion", "program": "VASP 6.6.1, with our DFT code for the Born charges, the electronic permittivity and the expansion's effect on the gap; UPET 0.3.1 for the learned potentials; phonopy 4.13.0 to test the phonons; and our own scripts for the force constants, the longest polar waves, Fröhlich's estimate and the expansion", "known_error": "In our tests on tetrahedral group IV, III–V and II–VI semiconductors, 12 slopes near 300 K were typically 12% off measurement, mostly too gentle, and 15 zero-point shifts 40% off (most against the values in Miglio et al., arXiv:2011.12765), mostly too large in size, but other crystals may err far more: in LiH the method missed nearly all of the gap's measured fall from 0 to 300 K."}, "notes": ["Each shift, and each change of the cell, is from the static crystal, whose atoms are at rest. A band edge's shift is positive upward in energy. The edges' wave vectors are the ground state's, and a real or warm crystal may order its valleys otherwise. Excitons, spin–orbit coupling and the phonons' anharmonicity are left out.", "The thermal expansion is by the quasi-harmonic approximation to first order, in the learned potential PET-OMAD, on a structure that the potential relaxed and DFT didn't. Its strains are put on the cell that is given, and DFT gives their effect on the gap.", "Such potentials' expansions are typically 10 to 20% off measurement, and sometimes far more, and they often err on which axis expands more.", "The phonons were calculated in one supercell, of 64 atoms and with one wave vector for its electrons, and interpolated to a mesh of 16×16×16, with a correction for longer polar waves.", "The interpolation has the atoms' dipoles but not their quadrupoles, which overstates the piezoelectric coupling to sound, and can steepen the gap's fall by a few hundredths of a meV/K.", "Fröhlich's binding, αħω, is what the field of the polar phonons alone would give a carrier at its band edge, and is only for comparison. Its mass is the square of the mean of √m over directions and over the edge's bands, a polar phonon's energy from the edge.", "The gap at 300 K is the ground state's gap plus the shift, so it has that gap's error.", "The remaining notes are on the crystal's structure and ground state.", "The gap in r²SCAN is typically 20 to 30% too narrow, by our tests."], "caution": "Some of these results are doubtful; see the notes after them.", "values": {"slope_at_300_K_meV_per_K": -0.43, "zero_point_shift_meV": -86, "shift_at_300_K_meV": -168, "change_from_0_to_300_K_meV": -82, "band_gap_at_300_K_in_r²SCAN_eV": 1.48, "by_vibrations_at_a_fixed_lattice": {"slope_at_300_K_meV_per_K": -0.3, "zero_point_shift_meV": -49, "shift_at_300_K_meV": -113}, "by_thermal_expansion": {"slope_at_300_K_meV_per_K": -0.13, "zero_point_shift_meV": -37, "shift_at_300_K_meV": -56}, "valence_edge_at_a_fixed_lattice": {"at": "Γ", "slope_at_300_K_meV_per_K": 0.13, "zero_point_shift_meV": 25, "shift_at_300_K_meV": 50}, "conduction_edge_at_a_fixed_lattice": {"at": "Γ", "slope_at_300_K_meV_per_K": -0.18, "zero_point_shift_meV": -24, "shift_at_300_K_meV": -63}, "frohlich_coupling": {"hole": 0.19, "electron": 0.086}, "frohlich_binding_meV": {"hole": 8, "electron": 4}, "frohlich_mass_m_e": {"hole": 0.45, "electron": 0.093}, "mean_electronic_permittivity": 10.3, "mean_static_permittivity": 12.3, "mean_polar_phonon_meV": 43, "mean_phonon_meV": 27, "rms_displacement_along_one_axis_pm": {"P": {"0 K": 4.7, "300 K": 8.0}, "Ga": {"0 K": 4.2, "300 K": 8.6}, "As": {"0 K": 3.9, "300 K": 8.0}}, "volume_change_in_a_learned_potential_percent": {"0 K": 0.43, "300 K": 0.63}, "axes_change_at_300_K_in_a_learned_potential_percent": {"a": 0.23, "c": 0.17}}, "measured": ["Measured on Ga2AsP (alloy, F-43m): band gap 2.0 eV (300 K)."], "structure": {"cell": {"a": 5.558, "c": 11.104}, "sites": [["Ga", "8d", 0.2621, 0.25, 0.125], ["As", "4a", 0, 0, 0], ["P", "4b", 0, 0, 0.5]], "relaxed_in": "r²SCAN", "starting_structure": "a calculated one from the Alexandria database"}, "ground_state": {"method": "r²SCAN", "program": "our DFT code", "energy_above_hull_meV_per_atom": 3, "band_gap_eV": 1.65, "magnetic_order": "none"}, "notes_on_the_results": {"notes": ["A second learned potential, PET-MAD, gives its own expansion, likewise of a structure that it relaxed, which moves the gap by −39 meV at 0 K and −67 meV at 300 K, with a slope of −0.167 meV/K.", "Halving that mesh moves the shifts at 0 and 300 K by 4 and 2 meV, and the slope by 0.01 meV/K.", "Another valley lies close to the conduction edge, and may shift differently.", "In VASP's runs for the vibrations, the gap between the wave vectors of the ground state's edges is 1.63 eV before any shift.", "The remaining notes are on the crystal's structure and ground state.", "An estimate puts this formula's other structure higher. It rests on a stored DFT result in our DFT code's r²SCAN+rVV10, shifted by a fit to the scale of our DFT code's r²SCAN. Only the shift depends on a structure that a learned potential relaxed."]}, "run_times": {"this_property": ["Our DFT code, r²SCAN single point, 8 runs (8 atoms): from 6 s (5×5×5 k-mesh) to 15 s (245 k-points) on 4 vCPUs (AMD EPYC), summing to 1.8 min.", "Our DFT code, r²SCAN DFPT permittivity and Born charges with their ground state (8 atoms, 5×5×5 k-mesh, 8×8×8 k-mesh for the density and further k-points of its own for the field's response): 27 s on 16 vCPUs (AMD EPYC).", "The learned potential PET-OMAD, relaxation, and quasi-harmonic phonons in supercells (8-atom unit cell): 2.0 min on 4 vCPUs (AMD EPYC).", "Our DFT code, r²SCAN single point with band energies, 9 runs (8 atoms, 75 k-points): from 10 s (bands at 13 k-points) to 14 s (bands at 40 k-points) on 4 vCPUs (AMD EPYC), summing to 1.9 min.", "The learned potential PET-MAD, relaxation, and quasi-harmonic phonons in supercells (8-atom unit cell): 3.1 min on 4 vCPUs (AMD EPYC)."]}}